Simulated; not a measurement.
{"material": "amorphous Hf₃₈Zr₃₆Ta₂₆ oxide", "family": "amorphous high-κ oxides", "design": {"base": "Zr", "second": "Ta", "second_percent": 26, "third": "Hf", "third_percent": 38, "fourth": null, "fourth_percent": 0, "nitrogen": 0}, "nominal_atomic_percent": {"Hf": 12.14, "O": 68.05, "Ta": 8.31, "Zr": 11.5}, "method": "One cell of this glass, which learned potentials quenched from the melt and DFT then relaxed. One cell's values scatter about the glass's. Springs kept the hot anions from pairing. So fast a quench leaves more disorder than a real glass has, and the composition may really crystallise or unmix. VASP then calculated the cells in r²SCAN+rVV10 at one k-point, without spin. A cell counts as relaxed if no force is over 0.15 eV/Å. A learned potential proposes how the ions follow a strain or a field, and directions in which it slides are pinned. That can leave one cell's modulus a fifth too high. The moduli are Voigt's averages, an upper bound. Neighbours are counted within 1.32 times the cation's usual distance to its three nearest anions, and their means are over the cations. The mean bond length averages each kind of bond's median. The formation energy is from the elements' crystals and molecules, whose runs had their own cutoff and k-meshes, with no correction. The electrons' responses are plain r²SCAN's. The spectrum is of independent electrons on a finer mesh, with the empty bands raised by HSE06's shift. Tauc's line is fitted where α is 30,000 to 200,000 per cm, and no gap is given where it ends well below the cells' lowest transitions. The index is at 633 nm, from ε∞ in a finite field, with that spectrum's dispersion.", "check_against_measurements": {"summary": "Against measurements on dense films and bulk glasses of oxides and oxynitrides, this method's mean error, and its root-mean-square error in a change, were: density 1% low and 5% (45 cases); Young's modulus 18% low and 21% (29 cases); index 1% high and 3% (34 cases); dielectric constant κ 3% low and 37% (76 cases); Tauc gap 13% low and 23% (31 cases, and 1 with no value). Over amorphous materials of all sorts, they were 1% high and 2% for 50 bond lengths, and 1% high and 13% for 53 coordination numbers. No formation energy or thermal conductivity was compared.", "properties": {"density": {"bar": "met", "least_change_taken_as_resolved": "12%"}, "Young's modulus": {"bar": "missed, with an error in a change of 21% (23% among films), against a bar of 11% and 64% for predicting no change", "least_change_taken_as_resolved": "26%"}, "refractive index": {"bar": "missed, with an error in a change of 4.1% among films, against a bar of 3.5% and 19% for predicting no change", "least_change_taken_as_resolved": "7%"}, "dielectric constant κ": {"bar": "missed, with an error in a change of 37% (45% among films), against a bar of 15% and 90% for predicting no change", "least_change_taken_as_resolved": "57%"}, "Tauc gap": {"bar": "missed, with an error in a change of 23%, against a bar of 9% and 39% for predicting no change", "least_change_taken_as_resolved": "26%"}, "mean bond length": {"bar": "missed, with an error in a change of 2.7% among films, against a bar of 2% and 22% for predicting no change", "least_change_taken_as_resolved": "4%"}, "mean coordination number": {"bar": "missed, with an error in a change of 13% (15% among films), against a bar of 10% and 69% for predicting no change", "least_change_taken_as_resolved": "17%"}}}, "known_limit": "In the comparison with measurements, five of nine films with much La or Zr had a calculated κ of 1.6 to 1.8 times the measured one, though two of LaLuO₃ had a third too little. So a rise in κ that comes from adding either may not be real.", "atoms_in_the_cell": {"Hf": 12, "O": 66, "Ta": 8, "Zr": 11}, "density_g_per_cm3": 7.567, "youngs_modulus_gpa": 105.358, "mean_coordination": 6.129, "mean_bond_length_angstrom": 2.066, "formation_energy_ev_per_atom": -3.484, "bulk_modulus_gpa": 112.705, "shear_modulus_gpa": 39.19, "failures": [], "structure_from_the_learned_potential": {"cubic_cell_side_angstrom": 10.766, "positions_angstrom": {"Hf": [[0.264, 3.32, 10.647], [2.242, 5.521, 8.054], [10.655, 8.612, 7.365], [3.018, 4.999, 1.514], [0.604, 2.63, 7.171], [6.881, 7.625, 5.367], [3.978, 2.182, 7.192], [8.868, 1.455, 2.125], [4.605, 7.497, 10.299], [10.09, 0.295, 9.776], [6.905, 10.531, 3.747], [0.839, 3.435, 3.53]], "O": [[0.924, 1.277, 0.155], [3.972, 5.957, 8.95], [9.479, 3.342, 3.375], [0.973, 7.157, 8.443], [5.309, 8.206, 6.916], [7.321, 2.852, 2.208], [3.974, 10.414, 5.746], [4.938, 4.379, 6.841], [4.622, 3.458, 1.754], [7.343, 8.5, 3.437], [5.815, 3.9, 4.114], [3.446, 1.111, 0.383], [6.383, 6.913, 9.546], [7.062, 6.355, 7.235], [3.024, 3.827, 10.635], [7.778, 8.765, 0.047], [0.948, 4.812, 9.479], [7.331, 10.681, 1.686], [10.316, 7.022, 6.152], [10.669, 4.451, 7.034], [10.312, 7.912, 0.74], [6.571, 9.653, 8.66], [7.733, 3.968, 8.354], [1.817, 8.567, 6.187], [9.419, 1.553, 6.738], [5.289, 6.709, 4.681], [7.768, 5.356, 2.329], [0.072, 1.447, 2.802], [9.456, 9.157, 8.95], [2.644, 2.089, 2.997], [0.01, 10.215, 6.0], [10.573, 2.18, 8.94], [8.133, 0.809, 9.263], [4.864, 2.948, 8.856], [8.103, 3.693, 5.804], [7.935, 1.42, 4.258], [4.26, 6.484, 1.124], [3.851, 2.672, 5.258], [5.076, 9.503, 0.097], [3.106, 8.465, 9.476], [6.643, 9.841, 5.583], [0.623, 2.222, 5.161], [9.207, 2.492, 0.455], [9.125, 10.329, 3.414], [0.409, 5.2, 4.212], [2.024, 9.546, 1.083], [8.374, 8.436, 6.842], [3.06, 4.517, 3.524], [5.219, 0.854, 3.367], [2.13, 1.09, 6.878], [4.101, 0.225, 8.355], [6.068, 1.424, 0.003], [6.015, 1.327, 6.962], [9.103, 6.558, 8.742], [2.417, 3.492, 7.659], [6.059, 4.306, 10.521], [2.374, 7.294, 3.229], [1.122, 3.907, 1.612], [8.083, 5.967, 4.824], [9.716, 10.553, 0.925], [9.621, 4.924, 0.127], [1.592, 6.445, 0.777], [0.951, 10.168, 8.827], [10.659, 8.064, 3.2], [2.524, 5.917, 6.058], [1.796, 10.372, 3.799]], "Ta": [[4.55, 2.66, 10.723], [7.798, 7.992, 8.604], [1.274, 7.966, 1.886], [5.35, 10.016, 7.056], [2.077, 10.335, 5.621], [4.482, 2.534, 3.484], [7.778, 4.177, 3.878], [6.666, 10.412, 10.549]], "Zr": [[1.064, 6.888, 4.828], [5.895, 5.022, 8.519], [7.79, 4.167, 0.746], [4.248, 5.172, 5.133], [2.739, 10.311, 9.763], [10.653, 6.48, 10.084], [1.77, 0.683, 1.914], [9.875, 0.871, 4.874], [8.865, 8.885, 1.91], [7.747, 2.098, 7.652], [8.881, 5.346, 6.715]]}}, "structure_relaxed_by_dft": {"cubic_cell_side_angstrom": 10.742, "positions_angstrom": {"Hf": [[0.213, 3.316, 10.61], [2.227, 5.497, 8.039], [10.632, 8.594, 7.361], [3.011, 4.991, 1.49], [0.61, 2.61, 7.149], [6.859, 7.601, 5.367], [3.978, 2.177, 7.159], [8.826, 1.459, 2.115], [4.596, 7.486, 10.263], [10.068, 0.286, 9.758], [6.894, 10.497, 3.75], [0.84, 3.439, 3.507]], "O": [[0.89, 1.282, 0.146], [3.971, 5.964, 8.913], [9.457, 3.37, 3.317], [0.981, 7.136, 8.431], [5.279, 8.187, 6.889], [7.278, 2.872, 2.214], [3.983, 10.406, 5.722], [4.914, 4.363, 6.817], [4.591, 3.463, 1.751], [7.314, 8.468, 3.429], [5.8, 3.892, 4.115], [3.419, 1.14, 0.371], [6.379, 6.868, 9.551], [7.041, 6.353, 7.231], [3.061, 3.879, 10.559], [7.752, 8.717, 0.049], [0.932, 4.801, 9.465], [7.306, 10.643, 1.693], [10.289, 7.002, 6.156], [10.683, 4.446, 7.02], [10.307, 7.905, 0.758], [6.557, 9.611, 8.642], [7.738, 3.974, 8.345], [1.826, 8.537, 6.188], [9.413, 1.526, 6.7], [5.276, 6.683, 4.675], [7.729, 5.377, 2.347], [0.047, 1.442, 2.8], [9.458, 9.103, 8.967], [2.641, 2.077, 2.996], [0.021, 10.177, 6.004], [10.51, 2.179, 8.908], [8.107, 0.778, 9.241], [4.895, 2.926, 8.815], [8.104, 3.676, 5.802], [7.946, 1.428, 4.21], [4.245, 6.488, 1.116], [3.831, 2.68, 5.236], [5.057, 9.494, 0.07], [3.087, 8.453, 9.442], [6.662, 9.805, 5.588], [0.631, 2.239, 5.139], [9.144, 2.503, 0.448], [9.091, 10.276, 3.424], [0.394, 5.203, 4.18], [2.026, 9.542, 1.077], [8.367, 8.418, 6.853], [3.02, 4.507, 3.508], [5.218, 0.838, 3.36], [2.12, 1.082, 6.86], [4.1, 0.233, 8.317], [6.057, 1.422, 0.027], [6.025, 1.323, 6.927], [9.087, 6.511, 8.726], [2.419, 3.462, 7.665], [6.021, 4.295, 10.504], [2.385, 7.281, 3.233], [1.144, 3.86, 1.574], [8.072, 5.949, 4.844], [9.67, 10.529, 0.925], [9.603, 4.938, 0.168], [1.584, 6.432, 0.783], [0.952, 10.16, 8.8], [10.635, 8.037, 3.212], [2.497, 5.889, 6.05], [1.759, 10.349, 3.787]], "Ta": [[4.557, 2.677, 10.684], [7.785, 7.955, 8.622], [1.283, 7.957, 1.89], [5.359, 10.002, 7.046], [2.09, 10.3, 5.61], [4.486, 2.523, 3.465], [7.761, 4.164, 3.883], [6.67, 10.399, 10.525]], "Zr": [[1.042, 6.882, 4.815], [5.873, 5.006, 8.495], [7.761, 4.199, 0.759], [4.209, 5.153, 5.114], [2.748, 10.299, 9.736], [10.636, 6.476, 10.072], [1.756, 0.696, 1.9], [9.891, 0.834, 4.838], [8.837, 8.837, 1.931], [7.755, 2.108, 7.615], [8.888, 5.344, 6.729]]}}, "run_times": ["melt and quench on the learned potential PET-MAD-S 1.6 (with VASP's single points, to correct its pressure), 6 runs (97 to 100 atoms): 5,055 to 9,411 s each on 4 vCPUs (AMD EPYC).", "r²SCAN+rVV10 relaxation in VASP, 6 runs (97 to 100 atoms): 232 to 2,013 s each on 16 vCPUs (AMD EPYC, Intel Xeon).", "r²SCAN response to a field in VASP, 4 runs (97 to 100 atoms): 1,619 to 1,820 s each on 16 vCPUs (AMD EPYC).", "r²SCAN+rVV10 force constants in VASP, 4 runs (97 to 100 atoms): 582 to 664 s each on 16 vCPUs (AMD EPYC, Intel Xeon).", "r²SCAN+rVV10 elastic constants in VASP, 6 runs (97 to 100 atoms): 553 to 1,333 s each on 16 vCPUs (AMD EPYC).", "HSE06 levels in VASP, 4 runs (97 to 100 atoms): 284 to 417 s each on 16 vCPUs (AMD EPYC).", "r²SCAN optical spectrum in VASP, 4 runs (97 to 100 atoms): 397 to 1,134 s each on 16 vCPUs (AMD EPYC)."]}